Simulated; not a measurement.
{"series": "On fluorinated wurtzite ZnO(10-10), with 11.9 F per nm², TiCl₄ hands one Cl after another to one Zn atom", "what_changes": "the number that the atom has already", "about": "These values are gathered from the members' own records, and the series may have further members that aren't given here. A pair of members is compared in the methods that have both. The methods disagree on it if two put it in opposite orders, each by more than any stated margin, and it's otherwise too close to tell if one is within that margin. Signs are counted likewise. A percentage is null where the mean size is within the margin. Agreement between methods doesn't show that they're right.", "quantities": [{"quantity": "the reaction energy, in eV", "methods_and_checks": ["A model of a step in thermal atomic layer etching. Materials and reagents are varied systematically, so this pair needn't be a known or workable etch. A star marks what is bound to the surface. Each gas is the one written molecule, though some would condense or form dimers, as those of Al and Ga do strongly. Plane-wave PAW DFT on slabs in the DFT code, with no zero-point terms. A learned potential proposed the structures, r²SCAN+rVV10 converged them, and any other method is a single point on those. This sort missed our check against the temperatures at which chlorosilanes begin to exchange Cl for F on fluoride powders, which tests only an order. Over 14 cases, the path's highest point over the free reagent in r²SCAN+rVV10 put 16 of 22 like pairs (73%) in the measured order, where the mark was 75% and chance gives 50%. No other reagent or sort of surface was tested. Si(CH₃)₄, which doesn't react, lay above SiCl₄ on 5 of the 5 fluorides that have both values, where the mark was 5 of 6. No single step's measured barrier was found. RPBE has no dispersion term, so can put a state that dispersion binds, as it does a large adsorbed molecule, far too high. The methods' agreement is therefore also counted without it. A search with twice the effort and another seed led DFT to a highest saddle or a product over 0.1 eV lower in 8 of 28 repeated cases (by up to 1.19 eV), and to another sort of outcome in 3. On bare oxides alone, it found a lower one in 4 of 7. "], "members": [{"member": "0", "note": "F* + TiCl₄ → Cl* + TiFCl₃. It's on the prepared surface, which can rebuild to a lower form. Its own record lists a doubt.", "r²SCAN+rVV10": -0.79, "HSE06-D3(BJ)": -0.84, "rev-vdW-DF2": -0.75, "RPBE": -0.62, "ωB97M-V": -0.81}, {"member": "1", "note": "F* + TiCl₄ → Cl* + TiFCl₃. It's on the prepared surface, which can rebuild to a lower form.", "r²SCAN+rVV10": -0.65, "HSE06-D3(BJ)": -0.69, "rev-vdW-DF2": -0.63, "RPBE": -0.55, "ωB97M-V": -0.68}], "agreement": {"margin": 0.03, "all methods but RPBE": {"on_each_member's_sign": {"agree": 2, "disagree": 0}, "on_each_pair's_order": {"agree": 1, "disagree": 0}}, "all methods": {"on_each_member's_sign": {"agree": 2, "disagree": 0}, "on_each_pair's_order": {"agree": 1, "disagree": 0}}, "HSE06-D3(BJ) against r²SCAN+rVV10": {"on_each_member's_sign": {"agree": 2, "disagree": 0}, "on_each_pair's_order": {"agree": 1, "disagree": 0}, "mean_difference": -0.045, "mean_absolute_difference_as_percent_of_the_mean_size": 6.2, "mean_absolute_difference_in_changes_between_members_as_percent_of_their_mean_size": 7.1}, "rev-vdW-DF2 against r²SCAN+rVV10": {"on_each_member's_sign": {"agree": 2, "disagree": 0}, "on_each_pair's_order": {"agree": 1, "disagree": 0}, "mean_difference": 0.03, "mean_absolute_difference_as_percent_of_the_mean_size": 4.2, "mean_absolute_difference_in_changes_between_members_as_percent_of_their_mean_size": 14.3}, "ωB97M-V against r²SCAN+rVV10": {"on_each_member's_sign": {"agree": 2, "disagree": 0}, "on_each_pair's_order": {"agree": 1, "disagree": 0}, "mean_difference": -0.025, "mean_absolute_difference_as_percent_of_the_mean_size": 3.5, "mean_absolute_difference_in_changes_between_members_as_percent_of_their_mean_size": 7.1}, "RPBE against r²SCAN+rVV10": {"on_each_member's_sign": {"agree": 2, "disagree": 0}, "on_each_pair's_order": {"agree": 1, "disagree": 0}, "mean_difference": 0.135, "mean_absolute_difference_as_percent_of_the_mean_size": 18.8, "mean_absolute_difference_in_changes_between_members_as_percent_of_their_mean_size": 50.0}}}]}